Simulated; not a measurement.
{"material": "amorphous Zr₆₉Nb₂₁Ge₅Te₅ oxide", "nominal_atomic_percent": {"Ge": 1.61, "Nb": 6.76, "O": 67.79, "Te": 1.61, "Zr": 22.22}, "how_its_cells_were_made": "The learned potential PET-MAD-S 1.6 cooled 6 melts of about 100 atoms (starting temperature 3300 to 3700 K) at 72 to 82 K/ps, with its pressure corrected to DFT's, to 45% of their starting temperature, and then to 300 K in a few ps. VASP, in r²SCAN+rVV10 without spin, then relaxed each glass's atoms and volume at 0 K. Springs kept the hot anions from pairing. So fast a quench leaves more disorder than a real glass has, and the composition may really crystallise or unmix.", "cell": "Number 5 of 6. One cell's values scatter about the glass's.", "atoms_in_the_cell": {"Ge": 1, "Nb": 8, "O": 70, "Te": 1, "Zr": 23}, "structure": {"method": "A learned potential's quench, last relaxed in r²SCAN+rVV10 by our DFT code.", "cubic_cell_side_angstrom": 11.006, "positions_angstrom": {"Ge": [[10.12, 4.65, 6.61]], "Nb": [[8.95, 2.18, 0.02], [6.89, 9.9, 3.46], [1.73, 6.56, 1.19], [10.71, 2.17, 2.8], [4.59, 5.38, 5.19], [1.47, 6.4, 4.95], [5.94, 6.3, 8.08], [3.04, 2.82, 4.48]], "O": [[2.94, 2.56, 2.5], [2.15, 8.4, 2.0], [10.08, 5.42, 8.17], [8.5, 9.52, 4.48], [3.02, 10.19, 10.34], [9.07, 5.72, 10.43], [6.24, 5.78, 6.09], [4.16, 1.44, 4.73], [5.7, 9.56, 1.97], [1.1, 2.36, 4.37], [10.68, 3.05, 0.41], [0.69, 11.0, 7.55], [2.66, 7.47, 10.68], [8.51, 7.15, 5.1], [9.42, 1.09, 1.61], [2.41, 4.76, 5.59], [7.73, 10.26, 7.59], [10.75, 3.99, 2.76], [3.58, 6.98, 5.1], [6.92, 0.67, 3.88], [0.21, 10.7, 10.59], [8.06, 8.83, 2.07], [5.85, 0.75, 8.93], [4.43, 3.61, 6.04], [6.68, 4.66, 8.52], [8.45, 0.38, 10.35], [9.66, 1.82, 4.26], [3.03, 5.25, 1.22], [0.26, 10.7, 5.01], [1.69, 5.19, 8.7], [7.23, 2.64, 10.02], [9.76, 8.61, 7.09], [3.4, 0.62, 8.4], [8.28, 3.72, 1.01], [10.8, 6.98, 1.76], [0.41, 7.94, 9.04], [5.68, 8.25, 7.4], [5.37, 4.1, 0.25], [4.08, 4.35, 3.62], [6.65, 1.92, 6.77], [0.63, 5.37, 0.06], [0.96, 0.77, 2.36], [8.71, 8.51, 10.52], [2.54, 9.53, 4.97], [7.86, 7.1, 7.8], [1.76, 6.15, 3.18], [5.4, 9.12, 10.44], [4.24, 3.04, 8.51], [5.81, 6.0, 3.71], [2.44, 2.14, 6.45], [9.24, 1.44, 6.7], [3.19, 8.82, 7.85], [4.53, 1.33, 0.62], [10.84, 5.53, 5.28], [0.28, 3.41, 7.1], [6.89, 6.05, 1.2], [3.14, 10.68, 2.19], [4.87, 10.58, 6.67], [8.83, 6.0, 2.9], [0.34, 8.13, 4.46], [6.25, 6.74, 9.9], [1.56, 2.52, 9.23], [1.47, 7.38, 6.66], [8.65, 4.12, 5.87], [5.98, 8.94, 4.83], [10.54, 9.54, 2.34], [4.76, 7.31, 1.35], [7.03, 3.54, 3.99], [9.6, 2.52, 9.22], [4.05, 5.9, 7.73]], "Te": [[2.7, 1.24, 1.22]], "Zr": [[9.54, 7.91, 3.38], [6.68, 8.01, 0.64], [0.17, 1.45, 6.06], [0.15, 3.94, 9.5], [7.18, 4.85, 10.51], [2.7, 3.9, 7.55], [0.49, 9.2, 6.44], [7.67, 5.41, 4.45], [2.2, 7.19, 8.71], [1.61, 0.45, 9.29], [9.89, 5.17, 1.31], [7.77, 2.14, 5.1], [9.49, 7.34, 8.98], [7.69, 8.64, 6.41], [3.79, 9.1, 0.89], [4.59, 1.53, 6.89], [7.93, 1.05, 8.27], [4.14, 8.89, 5.91], [1.34, 9.86, 3.28], [5.23, 2.36, 10.11], [9.65, 10.08, 0.55], [4.95, 5.37, 1.86], [4.67, 10.01, 8.79]]}}, "density": {"method": "The volume that VASP's r²SCAN+rVV10 gave after the learned potential's quench.", "known_error": "It was 4% from the measured density (root mean square) in 45 oxide glasses and dense films.", "g_per_cm3": 5.18}, "thermal_conductivity": {"method": "Calculated by the harmonic theory of Allen and Feldman, in r²SCAN+rVV10 without spin, by our plane-wave PAW DFT code. That relaxed the cell's atoms again at its volume, to 0.003 eV/Å, and found its force constants by perturbation theory, at 500 eV and Γ. They were interpolated to 4×4×4 wavevectors, with the long-ranged forces of the Born charges. A mode's diffusivity sums its couplings to the others by the heat flux, and we gave that sum's delta function a Gaussian's standard deviation of 1.1 meV, which is four spacings of the lower half of the modes. The modes have Bose–Einstein statistics, and the structure is frozen at every temperature. Anharmonicity, the long free paths of sound waves, any electrons' heat and a film's interfaces are left out.", "known_error": "It usually reads low, and it failed its check on films. For about 55 bulk oxide glasses at room temperature, it gave a median 0.8 of the measured value, and 0.65 to 1.1 for eight in ten. About a quarter of those were measured as diffusivities, which we multiplied by our own heat capacities. For 19 oxide and nitride films the median was 0.8 too, but that range was 0.5 to 1.6, and it predicted the changes between one laboratory's films no better than assuming none. In–Zn and In–Ga–Zn oxides read 0.45 to 0.75, and no oxide of Hf or Zr could be checked. Other temperatures are nearly unchecked, and the cold values can be much lower still, as Si₃N₄'s was at 100 K.", "at_300_k_w_per_m_k": 0.95, "along_x_y_and_z_at_300_k_w_per_m_k": [0.956, 0.92, 0.974], "by_temperature_w_per_m_k": {"100 K": 0.464, "150 K": 0.655, "200 K": 0.789, "250 K": 0.883, "300 K": 0.95, "400 K": 1.03, "500 K": 1.08, "600 K": 1.11}}, "dielectric_response": {"method": "Perturbation theory in r²SCAN+rVV10 by our DFT code, on a shifted 2×2×2 mesh, with the ions' part from the harmonic modes at Γ. One soft mode can dominate that part in a cell.", "known_error": "These weren't themselves checked against measurements. In 356 oxide cells both constants were a median 2% above those of a method in VASP, whose static constant erred by about 25% against measured oxides. That one was 1.6 to 1.8 times too high for five of nine films with much La or Zr, and only 0.4 to 0.6 of the four highest measured constants, those of Nb₂O₅, SrTa₂O₆, LaLuO₃ and a bismuth borate.", "electronic_dielectric_constant": 4.65, "static_dielectric_constant": 20.0, "mean_born_charges_e": {"Ge": 3.69, "Nb": 5.74, "O": -2.52, "Te": 4.38, "Zr": 5.33}}, "run_times": ["r²SCAN+rVV10 relaxation, perturbation theory with a field and Allen–Feldman sums in our DFT code (103 atoms): 679 s on 16 vCPUs (AMD EPYC)."]}